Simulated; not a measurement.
{"formula": "Sr2VN3", "space_group": "C2/c", "property": "point defect", "of": {"defect": "interstitial H"}, "method": {"name": "r²SCAN supercell at one k-point, searched from several starting structures in PBEsol, corrected for its size, and set against HSE06's band edges", "program": "VASP 6.6.1, with our DFT code for the band edges and the permittivity, and pydefect 0.10.1 for the correction", "known_error": "Hydrogen's levels were 0.07 eV from measured ones on average in eight semiconductors; formation energies were 0.5 eV off for Schottky and Frenkel pairs, nearly all in halides, and a like calculation of neutral oxygen vacancies was 0.8 eV off."}, "notes": ["Charges from +1 to −1 were calculated, in a supercell of 72 atoms whose images lie 10.2 Å apart. There, at one mean-value k-point, away from Γ, VASP relaxed eleven defect structures with PBEsol, and then, with r²SCAN, the best at each charge that the defect held. A relaxation stops, often at its first step in the second functional, once it is predicted to gain under 4 meV more in the first or 8 meV in the second, and that gain is counted. One that runs out of steps may have up to 50 meV left. The size correction (after Kumagai and Oba) uses a static permittivity of 15 to 25 by axis.", "Only its likeliest places were calculated, so a lower one may have been missed. Only the nearest neighbours are listed, so longer bonds may be left out. HSE06 often makes so wide a gap too narrow, by a few tenths of an eV or, in the widest, by over 2 eV, so levels may lie further from one edge or both than is given, and one just inside the true gap may be missed. The edges' error also passes into the formation energies of charged states, and of those with a shallow or localised carrier.", "The remaining notes are on the crystal's structure and ground state.", "The gap in r²SCAN is typically 20 to 30% too narrow, by our tests."], "structure": {"cell": {"a": 5.703, "b": 10.987, "c": 12.296, "beta": 90.75}, "sites": [["Sr", "8f", 0.2456, 0.1109, 0.4228], ["Sr", "8f", 0.2464, 0.1973, 0.8539], ["V", "8f", 0.2449, 0.4978, 0.3359], ["N", "4e", 0, 0.0237, 0.25], ["N", "4e", 0, 0.5516, 0.25], ["N", "8f", 0.2239, 0.3399, 0.3666], ["N", "8f", 0.2394, 0.0894, 0.0467]], "relaxed_in": "r²SCAN", "starting_structure": "a calculated one from the Materials Project"}, "values": {"host_band_gap_eV": 2.54, "stable_charges": [1, -1], "transition_levels": [{"charges": "+1/-1", "above_valence_band_eV": 2.05, "below_conduction_band_eV": 0.49}], "formation_energy_with_fermi_level_at_valence_band_top_eV": {"+1": -0.61, "-1": 3.48}, "formation_energy_with_fermi_level_in_mid_gap_eV": 0.65, "growth_for_these_energies": {"favours_the_defect": "most", "chemical_potentials_from_elements_at_0_K_eV": {"H": -0.71}, "in_equilibrium_with": ["H₂ gas at 1000 K and 1 bar"]}}, "ground_state": {"method": "r²SCAN", "program": "our DFT code", "energy_above_hull_meV_per_atom": 0, "magnetic_order": "none"}, "notes_on_the_results": {"notes": ["Aligned by the mean electrostatic potential, HSE06's valence-band top lies 0.40 eV below r²SCAN's, and its conduction-band bottom 0.28 eV above r²SCAN's, whose gap is 1.85 eV with the supercell's settings. Unless it is said below, a deep level stays put while those edges move, so its depth changes by that edge's shift.", "The level (+1/−1) takes more than one electron at once (negative U), and there the charge 0 lies 0.19 eV higher with its electron self-trapped (and its self-interaction taken out).", "At a charge of +1, it has 1 N at 1.04 Å. At a charge of −1, it has 4 Sr at 2.24 to 2.29 Å and 4 N at 2.52 to 2.70 Å.", "The following capture's numbers are only for information, and aren't settled, since one of its two states is never stable. At a charge of 0 the defect can capture a hole from the valence-band top, which frees 2.24 eV. The atoms then move, by 1.4 amu^½ Å in mass-weighted distance, and give 0.53 eV to phonons, so the emission peaks at 1.71 eV. Of that relaxation, 0.18 eV is the correction for the cell's size, mostly for the ions' polarisation beyond it. The motion and its forces are only those within the cell. By the forces that set off that motion, the phonons' mean energy is 92 meV, and so the Huang–Rhys factor is 5.8. That makes the band 0.52 eV wide at half its height in the cold, and 0.54 eV at 300 K. The two states' parabolas cross 1.4 eV up, which is the classical barrier to capture without light. Any error in HSE06's gap passes into these energies. This capture is at the level (+1/0), 2.24 eV above the valence-band top and 0.29 eV below the conduction-band bottom. That isn't among the levels above, since the state at a charge of 0 misses being stable by 0.19 eV where it comes nearest. In that state the electron traps itself. 53% of its orbital is on one V, with 20% in all on two more V nearby. The first V's 4 bonds to N, of 1.73 to 1.92 Å, lengthen by between 0.04 and 0.09 Å.", "With the Fermi level at the valence-band top, the formation energy is 1.63 eV at a charge of 0. By these runs that charge is never stable.", "H₂ is taken as no richer than at 1000 K and 1 bar, and all else is at 0 K. With the Fermi level less than 0.61 eV above the valence-band top its energy is below zero, so it would form until it had pushed the Fermi level back."]}, "run_times": {"this_property": ["Our DFT code, r²SCAN single point (24 atoms, 30 k-points): 16 s on 4 vCPUs (AMD EPYC).", "Our DFT code, HSE06 single point with band energies (24 atoms, 30 k-points, bands at 5 k-points): 4.6 min on 16 vCPUs (AMD EPYC).", "Our DFT code, r²SCAN single point with band energies (24 atoms, 75 k-points, bands at 4 k-points): 12 s on 16 vCPUs (AMD EPYC).", "Our DFT code, r²SCAN DFPT Γ-point phonons, permittivity and Born charges with their ground state (24 atoms, 48 k-points, further k-points of its own for the field's response): 99 s on 16 vCPUs (AMD EPYC).", "pydefect, finite-size charge corrections, 14 runs: 2 to 3 s each on 4 vCPUs (AMD EPYC), summing to 29 s.", "Its runs, timed or not, include those on the perfect crystal, and any on an element, but not those behind its hull of competing phases."]}}